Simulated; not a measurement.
{"formula": "SrV(PO4)2", "space_group": "C2/m", "property": "altermagnetism and spin splitting", "method": {"name": "r²SCAN+U (U = 1 eV on V)", "program": "dft", "known_error": "Its classing of a given order agreed with a second analysis for all 137 antiferromagnets in our tests, so it is as sure as the calculated order and structure."}, "notes": ["These values belong to the calculated collinear order, which may well not be the real one, and another order would have others.", "In the calculated order, spins are opposed in half of the V–V pairs at 4.75 Å and in all at 5.20 Å. The real crystal's pattern can be another.", "The remaining notes are on the crystal's structure and ground state.", "r²SCAN+U can choose the wrong magnetic order, or give one to a crystal that really has none.", "A U can give moments to a compound with one d electron that really has none, as it does the metal SrVO₃, and VO₂, whose ions really pair."], "structure": {"cell": {"a": 7.96, "b": 5.2, "c": 7.368, "beta": 94.61}, "sites": [["Sr", "2a", 0, 0, 0], ["V", "2c", 0, 0, 0.5], ["P", "4i", 0.3688, 0, 0.7158], ["O", "4i", 0.2277, 0, 0.5579], ["O", "4i", 0.3055, 0, 0.903], ["O", "8j", 0.0242, 0.2558, 0.3071]], "relaxed_in": "r²SCAN+U (U = 1 eV on V)", "starting_structure": "a calculated one from the Open Quantum Materials Database"}, "values": {"is_altermagnet": false, "largest_spin_moment_within_a_sphere_μB": 0.8}, "ground_state": {"method": "r²SCAN+U", "program": "dft", "energy_above_hull_meV_per_atom": 0, "magnetic_order": "antiferromagnetic"}, "notes_on_the_results": {"notes": ["It isn't an altermagnet, since a translation takes one spin's atoms to the other's, which makes the two spins' bands the same at every k-point. None of the orders that were searched is one."]}}